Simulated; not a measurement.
{"defect": "a vacancy of O", "place": "3.1 Å into the amorphous SiO₂ from interface 2, the C face, (000-1), of 4H-SiC under SiO₂", "stack": "SiO₂ on the polar faces of 4H-SiC (model 3)", "series": ["the O vacancy in a stack of SiO₂ on the polar faces of 4H-SiC (model 3), by its depth at interface 2, the C face, (000-1), of 4H-SiC under SiO₂"], "model": "The clean cell has 280 atoms and is 11.1 × 11.1 Å in the plane. It repeats 15 Å of 4H-SiC and 12 Å of amorphous SiO₂, with no vacuum. In the plane the 4H-SiC has r²SCAN's lattice constant (a = 3.078 Å). The film is one small, fully bonded network of about 2.2 g/cm³, which stands in for the glass. Interface 1 has 11 Si–O bonds to the film, with one C adatom on a hollow between three Si (the H3 site). Interface 2 has six C–Si and three C–O bonds to the film. The cell is one of 48 networks that were annealed by switching bonds under a model of springs, with eight H atoms on chosen sorts of site. The learned potential PET-MAD relaxed the lowest, and r²SCAN chose among eight for a low energy, a clean gap, a small field in the channel and a usual density. The cell was aged until 47 anneals and pushes with PET-MAD proposed nothing that r²SCAN put 0.01 eV lower. r²SCAN then relaxed its atoms and its period. A real interface has many local structures, and this is only one.", "method": "Plane-wave PAW DFT in our DFT code, with waves that fade out about a cutoff of 510 eV and end at 561, the one k-point (¼, ¼, ¼) and 0.01 eV of Gaussian smearing. The meta-GGA r²SCAN and the screened hybrid HSE06 each relaxed all the atoms, at a fixed lattice. The learned potential PET-MAD, which knows no charge, relaxed 48 starts near this site and proposed 13 forms. Rough neutral single points, and then the relaxed states' orbitals, suggested which charges could be stable with the Fermi level between about -1.6 and 4.7 eV on HSE06's scale below. No charge past ±4 was tried, nor past ±2 in a cell that differs from the clean one only by an O atom or an added H. r²SCAN relaxed the likeliest forms, and some that were built by rule, with the charge +2 or 0. In each charge that it held, it also relaxed any new form among the lowest two that another learned potential found from those forms and 32 or more distortions. That search had two rounds, whose starts and forms are counted together, repeats included. The second had more and other distortions, and handed up to twice as many forms to r²SCAN. HSE06 relaxed the lowest of them and further starts, with the charge 0. Each charge's lowest state was then solved again, in every functional, with a free spin and a search for lower electronic states. A charge counts only if it stays at the defect. Its periodic images are removed by this study's own solution of Komsa and Pasquarello's model, with a Gaussian charge and a fitted dipole between layers of calculated permittivity, lined up at the far atoms. As a check, HSE06 relaxed each state again in a cell of twice the area, without that search. A layer's band edges are calculated apart, in the same functional on a k-mesh, and lined up by the potential at its inner atoms. They are the bulk material's, and lack a thin layer's confinement, though a monolayer's are those of the lone sheet. A crystal's have r²SCAN's shift from spin–orbit coupling, which nothing else has, and a glass's lie in the tails of its bands. No energy has vibrations or temperature.", "known_errors": "Against 10 measured levels of dangling bonds at Si and SiC under SiO₂, HSE06 was 0.58 eV off on average (28% of the gap). That failed our check, as it did no better between like cases than predicting no change. On Si its +1/0 levels were on average 0.31 eV too low (28%), and its 0/−1 levels 0.13 eV too high (12%). On SiC those of a C adatom over a second-layer C, which may not be the measured centre, were 2.01 eV too high (62%). On the hollow site, which was tried afterwards, its +1/0 level was 0.43 eV too low (13%), and its 0/−1 level 0.92 eV too high (28%). Against 46 measured levels of main-group defects in bulk crystals, placed in the middle of such stacks' channels, HSE06 gave a value for 43, and was 0.13 eV off on average (7% of the gap). That missed our marks, but beat predicting no change between like cases. Against 24 measured levels of transition metals placed likewise, HSE06 was 0.18 eV off on average (13% of the gap). That passed our check. Against 9 measured levels in insulators, which are less surely assigned, HSE06 gave a value for 7, and was 0.54 eV off on average (8% of the insulator's calculated gap), mostly too low. That missed our marks, but beat predicting no change between like cases. Against 36 measured valence offsets at insulators, HSE06 was 0.73 eV off on average (36% of their size), mostly too low. That missed our marks, but beat predicting no change between like cases. HSE06's isotropic hyperfine couplings were a median of 22% from 9 measured ones. That missed our marks, but beat predicting no change between like cases. This stack's HSE06 barrier for holes from 4H-SiC into amorphous SiO₂, at its (0001) face, is 0.30 eV (11%) under the median of 4 laboratories' measurements, which span 1.1 eV. This stack's HSE06 barrier for electrons from the valence edge of 4H-SiC into amorphous SiO₂, at its (0001) face, is 1.05 eV (18%) under one laboratory's measurement. A 4×4 k-mesh moved r²SCAN's formation energies of seven defects by up to 0.03 eV (about 1%) in a stack on Si that is 12 Å wide, and a Si vacancy's by 0.18 eV (about 5%) in one of 11 Å. The search for forms had one round unless the method says two, and it can miss a lower one, above all in a glass. After one round, a harder search put some charge over 0.1 eV lower in r²SCAN in 18 of 70 random defects, by 0.55 eV on average (19% of those formation energies) and up to 1.3. After two, a third round did so in 8 of 50 others, by 0.47 eV on average (23% of those formation energies) and up to 1.0. A state with fewer than two unpaired electrons had our DFT code's light search for lower electronic states, and its standard one lowered none of 180 such states. In 139 defects, VASP's r²SCAN levels on the same structures differed by 0.02 eV on average (0.8% of the first layer's HSE06 gap).", "notes": ["Other charges were tried only in r²SCAN, which gave none that HSE06 took up. This cell can't show a shallow level.", "The defect may have further levels in its own layer's wider gap, since a charge whose orbital lies in the bands of 4H-SiC can't be kept on it here."], "conventions": "Edges, levels and orbitals count from each functional's own valence edge of 4H-SiC, where that layer comes nearest to the defect. A formation energy has the Fermi level there, and exchanges atoms with O₂ molecules. Atoms keep their numbers in the clean stack. The near atoms' places count from the defect's centre, with z across the layers. Each is at its periodic image nearest that, so a bond may cross the cell's edge. An IAO charge is an atom's charge in our DFT code's intrinsic atomic orbitals.", "the_site_in_the_clean_stack_in_HSE06": {"atoms": [{"atom": "O237", "bonds_angstrom": ["Si 1.617", "Si 1.619"], "bond_angles_degrees": [127.2], "iao_charge": -0.91}], "distances_between_its_neighbours_angstrom": [2.9]}, "band_edges_eV": {"HSE06": {"4H-SiC": {"valence": 0.0, "conduction": 3.13}, "amorphous SiO₂": {"valence": -2.55, "conduction": 4.92}}, "HISS": {"4H-SiC": {"valence": 0.0, "conduction": 3.67}, "amorphous SiO₂": {"valence": -2.91, "conduction": 5.63}}, "TASK": {"4H-SiC": {"valence": 0.0, "conduction": 2.96}, "amorphous SiO₂": {"valence": -2.33, "conduction": 6.16}}, "r²SCAN": {"4H-SiC": {"valence": 0.0, "conduction": 2.6}, "amorphous SiO₂": {"valence": -2.12, "conduction": 4.24}}, "G₀W₀ from HSE06, in the bulk crystal, on HSE06's scale, with no like correction to the defect's levels": {"known_error": "G₀W₀'s edges aren't shown to be better than the hybrids'. It has no vertex terms or vibrations, its gap of Si is 1.41 eV, or 26% over the 1.12 measured at room temperature, and a start from r²SCAN made seven crystals' gaps 6 to 15% narrower.", "4H-SiC": {"valence": -0.68, "conduction": 3.01}}}, "lowest held charges as the Fermi level rises through the gap of 4H-SiC": {"HSE06": ["0"], "HISS": ["0"], "TASK": ["0"], "r²SCAN": ["0"]}, "charge_states": [{"charge": "0", "formation_energy_eV": {"HSE06": 5.16, "HISS": 5.56, "r²SCAN": 5.34}, "in_HSE06": {"net_spin_moment_mu_B": 0, "atoms": [{"atom": "Si201", "bonds_angstrom": {"O266": 1.606, "O222": 1.613, "O245": 1.63, "Si200": 2.349}, "bond_angles_degrees": [90.6, 103.0, 108.9, 111.0, 118.3, 121.6], "iao_charge": 1.36, "iao_charge_in_the_clean_stack": 1.81}, {"atom": "Si200", "bonds_angstrom": {"O251": 1.616, "O252": 1.625, "O258": 1.635, "Si201": 2.349}, "bond_angles_degrees": [92.9, 103.0, 105.8, 110.5, 116.8, 124.8], "iao_charge": 1.4, "iao_charge_in_the_clean_stack": 1.84}], "distances_across_the_defect_angstrom": {"Si201–Si200": 2.35}, "new_bonds_angstrom": {"Si200–Si201": 2.35}, "largest_move_of_a_host_atom_angstrom": {"within 5 Å": 0.54, "beyond": 0.19}, "included_correction_for_periodic_images_eV": 0.0, "near_atoms_angstrom": {"Si200": [0.65, 1.14, 0.3], "Si201": [-0.5, -0.75, 1.09], "O252": [0.69, 1.63, -1.25], "O266": [0.0, -2.2, 0.59], "O251": [-0.24, 2.16, 1.19], "O245": [-2.12, -0.77, 1.24], "O222": [0.01, -0.45, 2.59], "O258": [2.16, 1.39, 0.88], "Si193": [-0.12, 2.91, -1.84], "O241": [-1.65, 2.74, -1.27], "O234": [-3.17, 0.53, -1.5], "Si215": [-1.61, 2.54, 1.94], "O272": [-2.91, 1.65, 1.46], "Si207": [-0.63, -3.61, 0.12], "Si202": [-3.31, 0.13, 1.93], "O268": [-1.78, -3.32, -0.95], "H185": [2.43, -1.3, 2.84]}}, "change of HSE06's formation energy in a cell of twice the area, eV": 0.05, "higher_forms_without_the_electronic_search": {"r²SCAN": [{"eV_higher": 1.85, "net_spin_moment_mu_B": 0, "new_bonds_angstrom": {"C15–Si201": 1.92, "Si29–O222": 1.62, "Si200–Si201": 2.43}, "broken_bonds_angstrom": {"C15–Si29": 2.81, "Si201–O222": 2.4}}]}}], "to_add_to_HSE06's_formation_energies_eV": {"with O from amorphous SiO₂ that is in equilibrium with the element Si": -4.29}, "charges_tried_and_not_held": {"r²SCAN": {"+2": "a hole lay in the stack's own filled states, wholly or in part"}}, "agreement_of_the_functionals": {"formation_energies_of_one_sign": "1 of 1"}, "run_times": ["r²SCAN relaxation in our DFT code, 7 runs (279 to 280 atoms): 40 to 380 s each on 16 vCPUs (AMD EPYC, Intel Xeon).", "search of the defect's forms with the learned potential PET-MAD, 2 runs (279 atoms): 308 to 423 s each on 16 vCPUs (Intel Xeon).", "r²SCAN single point with a search for lower states in our DFT code, 2 runs (279 to 280 atoms): 90 to 103 s each on 16 vCPUs (AMD EPYC).", "r²SCAN rough single points on the proposed forms in our DFT code, 3 runs (279 atoms): 40 to 88 s each on 16 vCPUs (AMD EPYC).", "relaxations with a learned potential, and not DFT, 2 runs (279 atoms): 6 to 10 s each on one shared H100.", "HSE06 relaxation in our DFT code, 2 runs (279 to 280 atoms): 263 to 362 s each on 16 vCPUs (AMD EPYC, Intel Xeon).", "HSE06 single point with a search for lower states in our DFT code (280 atoms): 31 s on one H200.", "HSE06 single point with a search for lower states in our DFT code (279 atoms): 1,090 s on 32 vCPUs (Intel Xeon).", "HISS single point with a search for lower states in our DFT code (279 atoms): 795 s on 32 vCPUs (AMD EPYC).", "HISS single point with a search for lower states in our DFT code (280 atoms): 70 s on one H200.", "TASK single point with a search for lower states in our DFT code, 2 runs (279 to 280 atoms): 89 to 324 s each on 16 vCPUs (AMD EPYC, Intel Xeon).", "HSE06 relaxation in our DFT code (560 atoms): 70 s on one H200.", "HSE06 relaxation in our DFT code (559 atoms): 44 s on one H100."]}